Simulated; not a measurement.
{"formula": "Na5MnO4", "space_group": "Pmn2_1", "property": "phonon spectrum", "method": {"name": "harmonic phonons by finite displacements in r²SCAN+U", "program": "The DFT code for the forces and phonopy 4.13 for the interpolation, with our own scripts for the force constants and sums", "known_error": "In our tests of r²SCAN on magnetic insulators, mostly with a U, the highest optical frequency at Γ, without any longitudinal shift, was typically 1% from the measured one and at worst 35% (17 crystals), and the entropy, which lacks the spins' part, up to 22% too low (4)."}, "notes": ["The force constants are from frozen waves at 8 distinct wavevectors, on a superlattice that is at least 11 Å across.", "The LO–TO splitting is from Born charges and ε∞ found by perturbation theory with PBEsol+U, on the crystal as relaxed in PBEsol+U, with a U of 3.9 eV on Mn, so the longitudinal modes and the highest frequency are less sure than the rest.", "The optical frequencies at Γ are without the shift of the longitudinal modes.", "The sums over the modes are given whether or not the crystal survives to each temperature, and leave out anharmonicity, thermal expansion and the spins' part.", "An instability between the calculated wavevectors could be missed, as could a weak one to a uniform strain.", "The Debye temperature is that of a Debye spectrum with the same mean frequency, and can lie far from the usual one, which rests on the sound waves.", "The dispersion's lines are in the reciprocal axes of the conventional cell, and run from Γ up to the wave that doubles the primitive cell. A point with * is interpolated, which is least sure for the lowest branches, and can make a real mode imaginary. At ζ = 0 the longitudinal modes have their shift for that direction.", "Wavevectors q are in the reciprocal axes of the conventional cell.", "The remaining notes are on the crystal's structure and ground state.", "In our tests on oxides, the gap in r²SCAN with a U missed measured ones by 0.5 eV on average, and was about as often too wide as too narrow.", "r²SCAN+U can choose the wrong magnetic order, or give one to a crystal that really has none."], "structure": {"cell": {"a": 7.74, "b": 5.981, "c": 5.775}, "sites": [["Na", "2a", 0, 0.1779, 0], ["Na", "4b", 0.1781, 0.5715, 0.3024], ["Na", "4b", 0.1988, 0.1063, 0.4922], ["Mn", "2a", 0, 0.6728, 0.7441], ["O", "2a", 0, 0.3744, 0.6226], ["O", "2a", 0, 0.7865, 0.0504], ["O", "4b", 0.2253, 0.7567, 0.6446]], "relaxed_in": "r²SCAN+U (U = 1.7 eV on Mn)", "starting_structure": "a calculated one from the Materials Project"}, "values": {"has_imaginary_modes": false, "highest_frequency_cm-1": 612, "optical_frequencies_at_gamma_cm-1": [77, 93, 103, 119, 131, 141, 145, 150, 153, 160, 168, 168, 169, 173, 184, 188, 193, 198, 211, 212, 217, 224, 228, 234, 236, 237, 252, 254, 255, 261, 262, 267, 268, 280, 281, 289, 294, 301, 309, 309, 334, 366, 369, 370, 385, 395, 399, 408, 410, 468, 500, 516, 520, 525, 544, 586, 593], "highest_longitudinal_frequency_at_gamma_cm-1": 611, "frequencies_at_zone_boundary_cm-1": {"q = (0, 1/2, 0)": [56, 58, 87, 91, 106, 107, 124, 131, 132, 137, 145, 151, 152, 154, 154, 168, 172, 173, 186, 190, 206, 208, 210, 211, 212, 216, 231, 236, 237, 242, 249, 257, 259, 265, 266, 276, 278, 289, 299, 300, 312, 316, 317, 319, 364, 377, 377, 385, 399, 400, 411, 435, 484, 488, 521, 526, 538, 588, 593, 596], "q = (1/2, 0, 0)": [68, 68, 75, 75, 101, 101, 122, 122, 126, 126, 138, 138, 154, 154, 183, 183, 190, 190, 199, 199, 207, 207, 219, 219, 229, 229, 236, 236, 240, 240, 244, 244, 259, 259, 276, 276, 280, 280, 291, 291, 312, 312, 330, 330, 366, 366, 384, 384, 399, 399, 408, 408, 481, 481, 512, 512, 580, 580, 609, 609], "q = (0, 0, 1/2)": [78, 78, 79, 79, 106, 106, 128, 128, 138, 138, 145, 145, 160, 160, 162, 162, 166, 166, 192, 192, 197, 197, 208, 208, 212, 212, 235, 235, 241, 241, 257, 257, 268, 268, 273, 273, 283, 283, 294, 294, 307, 307, 316, 316, 373, 373, 373, 373, 409, 409, 410, 410, 495, 495, 530, 530, 567, 567, 592, 592], "q = (1/2, 1/2, 0)": [79, 79, 92, 92, 98, 98, 117, 117, 131, 131, 140, 140, 162, 162, 174, 174, 180, 180, 189, 189, 203, 203, 206, 206, 219, 219, 229, 229, 232, 232, 255, 255, 263, 263, 276, 276, 283, 283, 300, 300, 307, 307, 324, 324, 366, 366, 383, 383, 398, 398, 421, 421, 490, 490, 504, 504, 590, 590, 593, 593], "q = (1/2, 0, 1/2)": [82, 82, 98, 98, 103, 103, 115, 115, 135, 135, 147, 147, 162, 162, 168, 168, 176, 176, 188, 188, 198, 198, 204, 204, 219, 219, 225, 225, 245, 245, 249, 249, 267, 267, 271, 271, 286, 286, 296, 296, 301, 301, 324, 324, 359, 359, 385, 385, 400, 400, 421, 421, 487, 487, 521, 521, 584, 584, 592, 592], "q = (0, 1/2, 1/2)": [83, 83, 99, 99, 110, 110, 121, 121, 148, 148, 148, 148, 156, 156, 161, 161, 173, 173, 177, 177, 187, 187, 199, 199, 214, 214, 226, 226, 234, 234, 239, 239, 270, 270, 272, 272, 284, 284, 288, 288, 315, 315, 333, 333, 376, 376, 380, 380, 405, 405, 412, 412, 511, 511, 528, 528, 546, 546, 594, 594], "q = (1/2, 1/2, 1/2)": [84, 84, 101, 101, 107, 107, 118, 118, 129, 129, 147, 147, 165, 165, 167, 167, 175, 175, 179, 179, 192, 192, 208, 208, 220, 220, 225, 225, 232, 232, 246, 246, 254, 254, 271, 271, 281, 281, 297, 297, 315, 315, 322, 322, 371, 371, 381, 381, 401, 401, 411, 411, 507, 507, 529, 529, 561, 561, 595, 595]}, "dispersion_cm-1": {"(ζ, 0, 0)": {"ζ = 0": [0, 0, 0, 77, 103, 108, 119, 131, 142, 145, 150, 153, 160, 167, 168, 169, 173, 188, 188, 193, 198, 212, 217, 224, 224, 228, 234, 236, 237, 252, 255, 261, 261, 262, 267, 268, 280, 289, 290, 301, 303, 309, 318, 334, 369, 370, 376, 385, 395, 399, 409, 410, 468, 500, 520, 525, 544, 586, 593, 611], "ζ = 1/4*": [37, 38, 64, 77, 100, 105, 117, 125, 128, 138, 142, 154, 155, 165, 174, 180, 184, 190, 194, 195, 201, 205, 208, 224, 228, 234, 234, 235, 241, 246, 246, 257, 257, 263, 270, 271, 279, 286, 290, 296, 309, 310, 321, 335, 367, 368, 379, 386, 396, 399, 408, 409, 471, 500, 504, 520, 565, 586, 598, 612], "ζ = 1/2": [68, 68, 75, 75, 101, 101, 122, 122, 126, 126, 138, 138, 154, 154, 183, 183, 190, 190, 199, 199, 207, 207, 219, 219, 229, 229, 236, 236, 240, 240, 244, 244, 259, 259, 276, 276, 280, 280, 291, 291, 312, 312, 330, 330, 366, 366, 384, 384, 399, 399, 408, 408, 481, 481, 512, 512, 580, 580, 609, 609]}, "(0, ζ, 0)": {"ζ = 0": [0, 0, 0, 77, 93, 109, 119, 131, 141, 145, 150, 153, 160, 167, 168, 172, 176, 184, 188, 193, 198, 211, 212, 217, 224, 230, 234, 236, 237, 252, 254, 256, 261, 262, 267, 268, 281, 287, 295, 301, 305, 309, 309, 334, 366, 369, 385, 395, 398, 399, 409, 417, 468, 500, 516, 525, 544, 586, 586, 595], "ζ = 1/4*": [37, 45, 79, 82, 97, 103, 118, 129, 132, 145, 147, 150, 152, 157, 160, 171, 176, 178, 189, 197, 199, 209, 210, 211, 224, 232, 234, 235, 243, 244, 249, 253, 260, 260, 266, 270, 282, 291, 295, 301, 305, 309, 315, 329, 363, 372, 386, 389, 397, 402, 405, 429, 475, 496, 518, 526, 541, 587, 590, 596], "ζ = 1/2": [56, 58, 87, 91, 106, 107, 124, 131, 132, 137, 145, 151, 152, 154, 154, 168, 172, 173, 186, 190, 206, 208, 210, 211, 212, 216, 231, 236, 237, 242, 249, 257, 259, 265, 266, 276, 278, 289, 299, 300, 312, 316, 317, 319, 364, 377, 377, 385, 399, 400, 411, 435, 484, 488, 521, 526, 538, 588, 593, 596]}, "(0, 0, ζ)": {"ζ = 0": [0, 0, 0, 77, 93, 103, 131, 134, 141, 145, 150, 153, 165, 168, 168, 169, 173, 184, 188, 198, 205, 211, 213, 217, 224, 228, 234, 237, 237, 253, 254, 255, 262, 262, 268, 271, 280, 281, 289, 295, 309, 309, 312, 334, 366, 370, 382, 385, 395, 399, 410, 419, 473, 516, 520, 525, 544, 580, 588, 593], "ζ = 1/4*": [40, 48, 75, 81, 97, 114, 118, 122, 143, 143, 143, 150, 158, 161, 163, 168, 184, 184, 186, 190, 200, 203, 209, 213, 221, 225, 226, 242, 246, 246, 249, 253, 264, 266, 269, 280, 280, 280, 291, 293, 304, 310, 313, 328, 369, 370, 377, 379, 404, 405, 407, 415, 480, 509, 520, 540, 545, 578, 589, 593], "ζ = 1/2": [78, 78, 79, 79, 106, 106, 128, 128, 138, 138, 145, 145, 160, 160, 162, 162, 166, 166, 192, 192, 197, 197, 208, 208, 212, 212, 235, 235, 241, 241, 257, 257, 268, 268, 273, 273, 283, 283, 294, 294, 307, 307, 316, 316, 373, 373, 373, 373, 409, 409, 410, 410, 495, 495, 530, 530, 567, 567, 592, 592]}}, "density_of_states": {"bin_width_cm-1": 40, "percent_of_modes": [0, 3, 8, 11, 12, 13, 11, 11, 3, 8, 6, 0, 4, 3, 5, 1]}, "mean_frequency_cm-1": 273, "mean_frequency_by_element_cm-1": {"Na": 207, "Mn": 266, "O": 357}, "debye_temperature_of_the_mean_frequency_K": 524, "widest_gap_cm-1": 33, "branch_groups": [{"branches": 44, "range_cm-1": [0, 335], "kinetic_energy_percent": {"Na": 65, "O": 25}}, {"branches": 8, "range_cm-1": [359, 435], "kinetic_energy_percent": {"O": 82, "Na": 15}}, {"branches": 8, "range_cm-1": [468, 612], "kinetic_energy_percent": {"O": 81, "Mn": 17}}], "zero_point_energy_meV_per_atom": 50.8, "vibrational_free_energy_meV_per_atom": {"50 K": 51, "100 K": 49, "200 K": 38, "298 K": 17, "600 K": -84, "1000 K": -275}, "vibrational_entropy_J_per_K_mol_atoms": {"50 K": 1.3, "100 K": 5.8, "200 K": 15.7, "298 K": 23.6, "600 K": 39.5, "1000 K": 51.9}, "isochoric_heat_capacity_J_per_K_mol_atoms": {"50 K": 3.4, "100 K": 10.2, "200 K": 18.0, "298 K": 21.2, "600 K": 23.9, "1000 K": 24.5}, "isochoric_specific_heat_at_298_K_J_per_g_K": 0.906, "mean_on_site_force_constant_N_per_m": {"Na": 67, "Mn": 318, "O": 140}, "rms_displacement_along_one_axis_at_298_K_Å": {"Na": 0.119, "Mn": 0.082, "O": 0.1}, "rms_displacement_along_one_axis_at_0_K_Å": {"Na": 0.065, "Mn": 0.042, "O": 0.062}, "rms_displacement_by_axis_at_298_K_Å": {"Na": {"a": 0.122, "b": 0.115, "c": 0.121}, "Mn": {"a": 0.074, "b": 0.084, "c": 0.087}, "O": {"a": 0.098, "b": 0.099, "c": 0.103}}}, "ground_state": {"method": "r²SCAN+U", "program": "dft", "energy_above_hull_meV_per_atom": 21, "magnetic_order": "antiferromagnetic"}, "notes_on_the_results": {"notes": ["The zone's boundary is listed only where a wave doubles the cell. The softest mode there has 72% of its kinetic energy on Na, 15% on O and 13% on Mn. Na moves furthest.", "The forces are those of its calculated antiferromagnetic order at 0 K."]}, "run_times": {"this_property": ["r²SCAN+U single point, 149 runs (spin-polarised): from 34 s (40 atoms, 64 k-points) to 1.7 min (80 atoms, 32 k-points) on 16 vCPUs (AMD EPYC), summing to 2.9 h.", "PBEsol+U single point, 2 runs (40 atoms, 16 k-points, spin-polarised): 31 to 33 s each on 4 vCPUs (AMD EPYC).", "PBEsol+U single point (40 atoms, 80 k-points, spin-polarised): 30 s on 16 vCPUs (AMD EPYC).", "PBEsol+U search for the lowest filling of the orbitals (40 atoms, 6 k-points, spin-polarised, light settings): 25 s on 4 vCPUs (AMD EPYC).", "PBEsol+U relaxation (40 atoms, 16 k-points, spin-polarised, 5 steps): 19 s on 16 vCPUs (AMD EPYC).", "PBEsol+U single point with band energies, 3 runs (40 atoms, 80 k-points, spin-polarised): from 28 s (bands at 6 k-points) to 75 s (bands at 59 k-points) on 16 vCPUs (AMD EPYC), summing to 2.4 min.", "PBEsol+U DFPT permittivity and Born charges with their ground state (40 atoms, 36 k-points, further k-points of its own for the field's response, spin-polarised): 2.2 min on 16 vCPUs (AMD EPYC).", "phonopy, phonon spectrum and thermal properties from given force constants (20 atoms): 4 s on 4 vCPUs (AMD EPYC).", "phonopy, phonon density of states from given force constants (20 atoms): 2 s on 4 vCPUs (AMD EPYC).", "phonopy, phonon dispersion from given force constants (20 atoms): 2 s on 4 vCPUs (AMD EPYC).", "Together these used 48 vCPU-hours."]}}